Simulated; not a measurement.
{"formula": "PuPd5", "space_group": "Cmmm", "property": "electric field gradients and quadrupole couplings", "method": {"name": "r²SCAN", "program": "our DFT code", "known_error": "These runs use our DFT code's usual PAW data, as the ground state did."}, "notes": ["The gradients are for atoms at rest. Vzz is the tensor's principal value of largest size. A coupling is the size of eQVzz/h, for the isotope's tabulated quadrupole moment Q (Stone, IAEA, INDC(NDS)-0833, 2021). A site's number counts its element's sites in the structure's order.", "Spin–orbit coupling is left out, which can move the gradients at and beside Pu. In our tests it moved some heavy elements' by next to nothing, and Bi's in Bi₂Se₃ by over half.", "The gradients are those of the magnetic state, whose order, uneven filling of the orbitals or slight distortion can give a site a gradient or an asymmetry that the structure's symmetry forbids. Where it makes a site's atoms differ, the largest is given. An NQR line leaves out the hyperfine field of that order, which would split it.", "The remaining notes are on the crystal's structure and ground state.", "A partly filled 5f shell has several states in r²SCAN, and a calculation can end in one that is up to 0.1 eV per atom above the lowest, with another gap and another ranking of the magnetic orders. In our tests, r²SCAN's volumes for metals with moments on plutonium ran from 6% too small to 10% too large.", "The ground state's moments on plutonium are the spins alone, without the orbital moments that spin–orbit coupling brings. The real moments on plutonium, and their order, may be quite different, and in many such metals they vanish.", "DFT can miss strong correlation in the 5f bands of plutonium, so the real states at the Fermi level may be quite different.", "r²SCAN can give a metal moments that are too large, or that the real one lacks, and can choose the wrong order."], "caution": "The crystal's structure or ground state is in some doubt; see the notes after the results.", "structure": {"cell": {"a": 4.127, "b": 11.792, "c": 4.1}, "sites": [["Pu", "2a", 0, 0, 0], ["Pd", "2c", 0.5, 0, 0.5], ["Pd", "4i", 0, 0.332, 0], ["Pd", "4j", 0, 0.1688, 0.5]], "relaxed_in": "r²SCAN", "starting_structure": "a calculated one from the Alexandria database"}, "values": {"sites": {"Pu": {"Vzz_1e21_V_per_m2": null}, "Pd1": {"Vzz_1e21_V_per_m2": -12.1, "asymmetry": 0.01, "Vzz_axis": "along b", "isotope": "105Pd", "quadrupole_coupling_size_MHz": 193, "highest_NQR_line_MHz": 57.8}, "Pd2": {"Vzz_1e21_V_per_m2": -6.82, "asymmetry": 0.12, "Vzz_axis": "along c", "isotope": "105Pd", "quadrupole_coupling_size_MHz": 109, "highest_NQR_line_MHz": 32.6}, "Pd3": {"Vzz_1e21_V_per_m2": -7.09, "asymmetry": 0.02, "Vzz_axis": "along a", "isotope": "105Pd", "quadrupole_coupling_size_MHz": 113, "highest_NQR_line_MHz": 33.9}}}, "ground_state": {"method": "r²SCAN", "program": "our DFT code", "energy_above_hull_meV_per_atom": 0, "magnetic_order": "ferromagnetic", "kind_of_order_is_decided_in_this_method": false}, "notes_on_the_results": {"notes": ["In 10²¹ V/m², Vzz comes out as −3.74 (asymmetry 0.53) at Pu. That isn't given as a value, since the f shell may be partly filled, and this calculation can't be relied on for which of its orbitals are filled.", "The gradient at Pd1, Pd2 and Pd3 is what is left of large parts that cancel. In our repeats of gradients over 0.3 × 10²¹ V/m² that passed our other checks, our DFT code's and VASP's sizes differed by over a quarter at 3 of 36 sites of Pd.", "The remaining notes are on the crystal's structure and ground state.", "Spin–orbit coupling takes the ground state's density of states at the Fermi level from 0.63 to 0.42 per eV per atom. So large a change may come from a sharp peak, and is then unreliable.", "Its orders lie further apart than couplings of spins could put them, mostly by their fillings of the 5f orbitals, so the order is in doubt."]}, "run_times": {"this_property": ["Our DFT code, r²SCAN single point with electric field gradients (6 atoms, 3,822 k-points, spin-polarised): 2.1 min on 16 vCPUs (Intel Xeon).", "Our DFT code, r²SCAN single point with electric field gradients on a coarser k-mesh as a check (6 atoms, 1,920 k-points, spin-polarised): 80 s on 16 vCPUs (Intel Xeon).", "Together these used 56 vCPU-minutes."]}}